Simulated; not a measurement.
{"formula": "Sc2ZrMoO8", "space_group": "Cmmm", "property": "band gap under pressure", "method": {"name": "r²SCAN, from cells of slightly less and more volume with the shape and atoms relaxed, at 0 K", "program": "dft", "known_error": "In our tests of r²SCAN on nine mostly stiff crystals without moments, the gap's dE/d ln V was on average 1.0 eV from the measured one and its dE/dP 7 meV per GPa, though a soft crystal's error per GPa can be many times that."}, "notes": ["The remaining notes are on the crystal's structure and ground state.", "The gap in r²SCAN is typically 20 to 30% too narrow, by our tests."], "values": {"gap_slope_with_pressure_meV_per_GPa": 5.8, "gap_slope_with_log_volume_eV": -1.09, "least_direct_gap_slope_with_log_volume_eV": -1.14, "hydrostatic_bulk_modulus_GPa": 189}, "structure": {"cell": {"a": 6.69, "b": 6.839, "c": 6.299}, "sites": [["Sc", "4k", 0, 0, 0.2482], ["Zr", "2b", 0.5, 0, 0], ["Mo", "2c", 0.5, 0, 0.5], ["O", "4g", 0.196, 0, 0], ["O", "4h", 0.2151, 0, 0.5], ["O", "8n", 0, 0.3121, 0.2718]], "relaxed_in": "r²SCAN", "starting_structure": "a calculated one from the Alexandria database"}, "ground_state": {"method": "r²SCAN", "program": "dft", "energy_above_hull_meV_per_atom": 76, "band_gap_eV": 1.93, "magnetic_order": "none"}, "notes_on_the_results": {"notes": ["With 2% less and more volume (steps of 0.02 in ln V), and the shape and atoms relaxed, the pressure changes by +3.97 and −3.58 GPa, which is a bulk modulus of 189 GPa. Each 1% of volume changes a by 0.32%, b by 0.49% and c by 0.19%.", "The r²SCAN gap changes by +24 meV when squeezed and by −19 meV when stretched, so dE/d ln V is −1.09 eV and dE/dP is 5.8 meV per GPa.", "The least direct gap changes by +25 meV when squeezed and by −20 meV when stretched, so its dE/d ln V is −1.14 eV and its dE/dP is 6.1 meV per GPa."]}, "run_times": {"this_property": ["r²SCAN relaxation in a fixed cell, 6 runs (12 atoms, 256 k-points): from 7 s (1 step) to 12 s (5 steps) on 16 vCPUs (AMD EPYC), summing to 62 s.", "r²SCAN single point with band energies, 3 runs (12 atoms, 72 k-points): from 10 s (bands at 45 k-points) to 13 s (bands at 54 k-points) on 4 vCPUs (AMD EPYC), summing to 35 s.", "Together these used 19 vCPU-minutes."]}}